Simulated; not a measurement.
{"formula": "NaTl2MnBr6", "space_group": "P-1", "property": "relaxed structure and formation energy", "method": {"name": "r²SCAN+U+rVV10 (U = 1.7 eV on Mn)", "program": "our DFT code", "known_error": "On oxides and halides with a U in our tests, it missed measured formation enthalpies by 0.03 eV per atom and volumes by 2% on average. Its competing phases and elements may have used any of our builds. Put on one zero, their energies agreed within 0.13 meV per atom in nine of ten, but about one magnetic run in fifty ended in another state."}, "notes": ["A learned potential took the relaxation's first steps, and DFT finished it. No distortion of lower symmetry was looked for, except any that an order of spins or orbitals brings, so the crystal may be unstable against one.", "The values with spin–orbit coupling rest on a further run, with no atom moved and the spins started along c. All the others leave it out. In our tests on six compounds, our DFT code and VASP differed by 0.01 eV per atom on average in the coupling's effect on the formation energy.", "The hull is built from a list of measured and predicted phases of these elements, in the same method. Most of those were relaxed by a learned potential and then loosely by DFT, which in a few left the potential's cell as it was.", "The energies of the metals with a U, and of O₂, F₂ and Cl₂, each have a shift that is fitted to measured formation enthalpies.", "A label such as Br1 counts that element's sites, in the structure's order.", "The formation energy is relative to bcc Na, hcp Tl, Mn's fitted energy and solid Br₂.", "Our list of phases has no other structure of this formula, so none was compared.", "In our tests on five chlorides and bromides, the gap in r²SCAN with a U was up to 1.5 eV too narrow.", "r²SCAN+U+rVV10 can choose the wrong magnetic order, or give one to a crystal that really has none."], "caution": "Some of these results are doubtful; see the notes after them.", "values": {"formation_energy_eV_per_atom": -1.078, "energy_above_hull_meV_per_atom": 76, "band_gap_eV": 0.35, "gap_is_direct": false, "least_direct_gap_eV": 0.41, "density_g_per_cm3": 5.39, "volume_Å3_per_atom": 29.75, "magnetic_order": "ferromagnetic", "kind_of_order_is_decided_in_this_method": true, "net_moment_μB_per_formula_unit": 4.0, "formation_energy_with_spin_orbit_eV_per_atom": -1.04, "band_gap_with_spin_orbit_eV": 0.33, "dimensions_of_bonding": 3, "is_polar": false, "nearest_neighbours_Å": {"Mn–Br": 2.47, "Na–Br": 2.86, "Tl–Br": 3.25}, "neighbours": {"Na": "6 Br at 2.86 Å [NaBr₆ octahedron, angles 84 to 96°]", "Tl": "7 Br at 3.25 to 3.58 Å [1 more Br at 4.08 Å]", "Mn": "6 Br (2 at 2.47, 2 at 2.49 and 2 at 2.77 Å) [MnBr₆ octahedron, uneven bonds]", "Br1": "1 Mn at 2.47 Å, 1 Na at 2.86 Å and 2 Tl at 3.37 and 3.42 Å", "Br2": "1 Mn at 2.77 Å, 1 Na at 2.86 Å and 3 Tl (1 at 3.25, 1 at 3.51 and 1 at 3.58 Å)", "Br3": "1 Mn at 2.49 Å, 1 Na at 2.86 Å and 2 Tl at 3.36 and 3.54 Å"}, "lowest_mixture_of_other_formulas": [{"formula": "TlMnBr3", "space_group": "Pnma", "share_of_atoms": 0.5, "formation_energy_eV_per_atom": -1.159, "structure_is_by_analogy": true}, {"formula": "NaBr", "space_group": "Fm-3m", "share_of_atoms": 0.2, "formation_energy_eV_per_atom": -1.8, "structure_is_from": "the Materials Project"}, {"formula": "Tl2Br3", "space_group": "C2/c", "share_of_atoms": 0.167, "formation_energy_eV_per_atom": -0.826, "structure_is_from": "the Materials Project"}, {"formula": "TlBr3", "space_group": "C2/m", "share_of_atoms": 0.133, "formation_energy_eV_per_atom": -0.577, "structure_is_by_analogy": true}], "energy_above_that_mixture_meV_per_atom": 76}, "structure": {"cell": {"a": 7.089, "b": 7.498, "c": 7.554, "alpha": 59.94, "beta": 63.05, "gamma": 63.8}, "sites": [["Na", "1a", 0, 0, 0], ["Tl", "2i", 0.2502, 0.2253, 0.2734], ["Mn", "1h", 0.5, 0.5, 0.5], ["Br", "2i", 0.1857, 0.3464, 0.6809], ["Br", "2i", 0.2596, 0.7897, 0.7026], ["Br", "2i", 0.3486, 0.761, 0.193]], "relaxed_in": "r²SCAN+U+rVV10 (U = 1.7 eV on Mn)", "before_relaxation": {"source": "a calculated one from the Alexandria database", "space_group": "P-1", "cell": {"a": 7.192, "b": 7.684, "c": 7.778, "alpha": 60.44, "beta": 62.78, "gamma": 63.76}, "sites": [["Na", "1a", 0, 0, 0], ["Tl", "2i", 0.2516, 0.2159, 0.2858], ["Mn", "1h", 0.5, 0.5, 0.5], ["Br", "2i", 0.1887, 0.3558, 0.6713], ["Br", "2i", 0.2544, 0.7965, 0.6977], ["Br", "2i", 0.3606, 0.7475, 0.2007]]}}, "notes_on_the_results": {"notes": ["Through its 6 Br, Na shares edges with 6 Tl, and corners with 2 Tl and 6 Mn. Through its 7 Br, Tl shares edges with 3 Na, 4 Tl and 3 Mn, and corners with 1 Na, 2 Tl and 1 Mn. Through its 6 Br, Mn shares edges with 6 Tl, and corners with 6 Na and 2 Tl.", "Occupations of the d shells' natural orbitals, out of 1 for each spin, with U = 1.7 eV on Mn: Mn, majority 1.00 × 3, 0.99, 0.72 and minority 0.22, 0.14, 0.06, 0.05, 0.04.", "The electrons with a U may settle in several states, and this is the lowest that a search found in this cell.", "The band gap is indirect, from Γ to a point near k = (0.5, 0.24, −0.19). Both edges of the gap belong to the majority spin. The least direct gap within one spin lies at a point near k = (0.5, 0.29, 0.52). Here k is in the reciprocal axes of the conventional cell.", "Spin–orbit coupling changes the gap by at most a third, and on average narrows the direct gaps by under a third of the least one, so the bands are taken not to be inverted by it."]}, "run_times": {"relaxation_and_ground_state": ["The learned potential PET-OMat, first guess at the structure, which DFT may not use (10 atoms): 15 s on 4 vCPUs (Intel Xeon).", "Our DFT code, r²SCAN+U+rVV10 single point, 12 runs (spin-polarised): from 10 s (10 atoms, 36 k-points) to 44 s (10 atoms, 192 k-points) on 16 vCPUs (Intel Xeon), summing to 3.9 min.", "Our DFT code, r²SCAN+U+rVV10 single point, 2 runs (10 atoms, 3×3×3 k-mesh, spin-polarised, light settings): 16 to 19 s each on 4 vCPUs (Intel Xeon).", "Our DFT code, r²SCAN+U+rVV10 search for the lowest filling of the orbitals, 2 runs (10 atoms, 12 k-points, spin-polarised, light settings): 41 to 45 s each on 4 vCPUs (Intel Xeon).", "Our DFT code, r²SCAN+U+rVV10 relaxation, 5 runs (spin-polarised): from 27 s (10 atoms, 150 k-points, 2 steps) to 71 s (40 atoms, 36 k-points, 2 steps) on 16 vCPUs (Intel Xeon), summing to 3.8 min.", "Our DFT code, r²SCAN+U+rVV10 single point with band energies, 4 runs (10 atoms, spin-polarised): from 12 s (48 k-points, bands at 18 k-points) to 52 s (144 k-points, bands at 247 k-points) on 16 vCPUs (Intel Xeon), summing to 1.9 min.", "Our DFT code, r²SCAN+U+rVV10+SOC single point with band energies, 2 runs (10 atoms, 48 k-points): 19 s (bands at 18 k-points) and 32 s (with a search for the band edges over many further k-points) on 16 vCPUs (Intel Xeon).", "Together these used 2.9 vCPU-hours."]}}